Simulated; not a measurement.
{"material": "amorphous SiO₂/largely crystalline HfO₂ with an oxide layer of 75% Ga and 25% Pr", "family": "dipole layers between amorphous silica and largely crystalline hafnia", "design": {"dopant": "Ga", "codopant": "Pr", "share": 25}, "added_cations_1e14_per_cm2": {"Ga": 5.44, "Pr": 1.81}, "method": "Learned potentials made this structure. NEP89 quenched the two films, and PET-MAD relaxed them, and then, with every mass set to 25 u, melted the middle of the stack at 5000 K, held it at 3200 K for 4.5 ps, cooled it to 1400 K in 9 ps and then to 100 K, and relaxed it. r²SCAN in our DFT code at 500 eV (PAW, Γ point, dipole correction) then relaxed it for up to 12 steps, towards 0.12 eV/Å. Atoms tagged 0 stayed where the potentials put them, and those tagged 2 moved as one body. The undoped stacks' and crystalline oxides' values were calculated beforehand in our DFT code, with the same PAW files. A threshold shift is the vacuum step of a blank, which is the same stack with a layer of HfO₂, less this stack's. The learned potential is poor for open 4f shells, so it melted La in place of Pr, and only the DFT relaxation tells the two apart. There Pr is trivalent, with its 4f electrons held in the core, so their levels are left out of the gap.", "check_against_measurements": "This method missed its check: for six elements, differences between mean shifts were 0.32 V off, where 0.25 was allowed and predicting no change gives 0.44. That supports a large change's direction, and not its size. The other quantities are unchecked. No measured shift was compared for Ga. No measured shift was compared for Pr.", "limits": "There is no silicon channel, gate metal or fixed charge, and the layer was put at the interface by hand. The potentials have no explicit long-range electrostatics. PET-MAD's energies favour large dipoles more than r²SCAN's do, so it probably exaggerates differences between layers. The slab's free faces can set its gap. The melt's height is fixed by an assumed volume for each oxide, which the added thickness mostly repeats.", "note": "This is one small glass. Its step scatters from glass to glass by 0.6 to 1.2 V, depending on the layer, so only the mean of many is a prediction. A state's shares are as our DFT code divides it among the atoms, and another division would give other shares.", "caution": "Some of these results are doubtful; see the notes after them.", "zero_of_the_shifts": "The blank only adds HfO₂ to HfO₂, which should shift nothing, yet its vacuum step lies 0.26 ± 0.05 V from that of the stack with no layer, for an unknown cause. So the zero of these shifts is unsure by about that much, and those from the blank were mostly more negative than the measured ones. This layer's mean shift is negative from the blank and positive from the stack with no layer, so the calculation doesn't show which way it moves a threshold.", "threshold_shift_of_all_cells_V": {"mean": -0.034, "standard_error": 0.068, "cells": 127, "mean_from_the_stack_with_no_layer": 0.227}, "r2SCAN": {"vacuum_step_hafnia_less_silica_eV": -1.517, "slab_gap_eV": 3.947, "highest_filled_state_shares": {"O": 0.94, "Si": 0.03, "Hf": 0.02, "Ga": 0.0, "Pr": 0.01}, "lowest_empty_state_shares": {"O": 0.5, "Si": 0.01, "Hf": 0.32, "Ga": 0.17, "Pr": 0.0}, "threshold_shift_V": 0.016, "largest_force_left_eV_per_angstrom": 1.142, "dopants": {"Ga": {"effective_coordination_number": 4.2, "oxygen_bond_angstrom": 1.895, "share_of_its_oxygens_on_Si": 0.22, "share_of_its_oxygens_on_Hf": 0.74}, "Pr": {"effective_coordination_number": 5.62, "oxygen_bond_angstrom": 2.413, "share_of_its_oxygens_on_Si": 0.3, "share_of_its_oxygens_on_Hf": 0.6}}, "Si_O_Si_bridges": 43, "oxygens_on_one_Si": 10, "O_O_bonds": 0}, "structure_from_the_learned_potentials": {"cell_angstrom": [10.5, 10.5, 29.0], "elements": "O Si O O O O Si O O O Si O O O Si O O Si O Si O Si O O O Si O Si Si O Si Si O O O O Si O O O O O Si O O O O O Si Si Si Si O O O O O O O O Si O O Si Si Si O O Si O Si O O Hf O Hf Hf Hf Hf O Hf O Hf Hf O O Hf O Hf O Hf O Hf O O Hf O O O Hf O Hf O O O O O O O O O O Hf O O O O O O O O O O O Hf Hf Hf O Hf O O Hf O O O O Hf O Hf O Hf O O O Ga O Ga O O O Ga O Ga O O Ga Pr O O O Ga O Pr O", "tags": "01010000100110100100010101110100001000111101111011010101101111101001001111221122122112121211222211111221222112212122211112221221111212111222212111111111111111111111", "positions_angstrom": [[2.121, 7.28, 5.324], [6.341, 8.493, 10.071], [10.264, 1.556, 8.059], [1.614, 4.134, 15.419], [2.691, 8.242, 7.813], [8.355, 8.876, 6.878], [4.831, 10.38, 6.208], [0.05, 10.174, 6.098], [8.682, 2.427, 14.162], [6.27, 8.581, 8.446], [0.687, 0.964, 6.835], [2.569, 9.093, 11.534], [1.257, 2.261, 10.064], [10.127, 7.461, 5.695], [1.222, 8.207, 11.346], [0.096, 8.623, 8.111], [5.405, 4.219, 6.474], [5.941, 5.454, 10.158], [1.073, 3.748, 7.664], [0.381, 2.865, 8.818], [3.674, 9.359, 5.629], [8.674, 4.139, 10.733], [3.021, 3.514, 5.801], [6.281, 6.974, 10.63], [0.8, 4.905, 5.34], [3.981, 4.137, 12.3], [3.588, 5.325, 13.274], [7.324, 7.825, 14.325], [0.868, 6.426, 5.908], [7.331, 4.668, 10.016], [1.425, 3.586, 6.088], [3.498, 0.993, 8.43], [4.831, 1.484, 5.734], [4.603, 10.494, 7.8], [7.694, 9.182, 10.7], [6.742, 6.724, 6.717], [9.913, 8.779, 6.649], [4.023, 2.496, 8.032], [3.398, 0.66, 10.008], [2.628, 3.295, 11.933], [8.858, 0.368, 12.448], [7.772, 5.077, 16.408], [6.857, 8.356, 6.96], [4.968, 3.015, 12.986], [1.014, 7.172, 12.572], [9.735, 3.776, 9.545], [4.836, 4.71, 11.054], [1.055, 6.288, 7.526], [4.679, 1.548, 13.576], [6.293, 10.396, 15.424], [1.317, 7.613, 8.416], [8.809, 9.362, 11.857], [0.813, 2.128, 5.685], [10.297, 9.018, 11.306], [2.126, 0.716, 7.578], [4.33, 0.419, 12.475], [0.007, 2.689, 12.374], [6.137, 9.443, 5.964], [8.166, 2.784, 11.509], [1.402, 7.352, 9.987], [3.808, 10.105, 11.178], [10.149, 9.426, 17.739], [2.88, 9.019, 14.802], [5.452, 5.758, 7.087], [9.013, 2.015, 12.662], [3.242, 7.932, 6.296], [4.287, 6.706, 6.48], [5.051, 9.244, 10.66], [4.372, 2.923, 6.489], [5.309, 5.519, 8.694], [1.423, 2.238, 11.704], [8.456, 8.095, 13.004], [1.035, 2.072, 19.451], [3.108, 3.102, 16.012], [2.648, 3.402, 21.655], [4.398, 4.816, 22.141], [1.648, 0.05, 14.425], [9.657, 3.047, 19.519], [4.398, 10.063, 22.154], [6.152, 5.928, 21.861], [4.556, 5.824, 18.278], [9.647, 3.398, 21.659], [0.898, 4.813, 22.141], [2.548, 8.639, 19.633], [3.388, 1.644, 14.609], [2.648, 0.676, 21.858], [0.692, 5.8, 18.406], [4.397, 8.689, 23.626], [10.012, 8.046, 16.233], [7.894, 3.44, 23.614], [6.187, 3.148, 19.547], [4.934, 10.237, 16.372], [9.649, 2.147, 23.243], [2.647, 8.65, 21.671], [4.395, 3.444, 23.612], [0.899, 10.061, 22.154], [6.537, 6.42, 14.14], [10.151, 6.132, 14.661], [8.302, 9.616, 19.856], [2.718, 3.286, 19.54], [4.158, 7.054, 16.62], [7.9, 4.814, 22.144], [0.898, 6.248, 23.672], [6.083, 9.728, 18.666], [4.399, 1.005, 23.671], [6.145, 3.403, 21.657], [6.146, 8.651, 21.671], [0.915, 4.537, 20.048], [6.443, 6.832, 18.755], [0.899, 1.003, 23.673], [0.901, 3.442, 23.612], [9.942, 4.266, 17.903], [2.648, 7.394, 23.25], [4.365, 4.637, 20.041], [7.904, 6.247, 23.674], [9.648, 0.67, 21.863], [6.15, 0.676, 21.86], [4.637, 4.37, 15.795], [7.584, 0.058, 16.341], [2.668, 4.774, 18.047], [0.909, 9.939, 19.943], [9.65, 5.926, 21.856], [9.646, 8.647, 21.669], [4.398, 6.249, 23.67], [7.794, 0.433, 18.329], [7.897, 10.061, 22.156], [6.149, 2.151, 23.241], [9.333, 6.899, 18.307], [0.873, 0.625, 17.977], [4.402, 2.092, 19.836], [9.568, 1.539, 17.975], [2.649, 2.152, 23.24], [4.083, 9.969, 20.101], [2.647, 5.928, 21.856], [3.006, 2.016, 17.741], [6.154, 1.697, 18.032], [4.519, 0.565, 18.442], [7.899, 1.002, 23.676], [9.65, 7.394, 23.25], [0.898, 8.689, 23.626], [6.15, 7.397, 23.252], [7.902, 1.98, 19.803], [7.894, 8.688, 23.628], [8.002, 4.556, 19.849], [9.865, 8.594, 19.581], [2.773, 9.688, 17.829], [9.801, 6.485, 12.923], [4.141, 7.405, 19.515], [0.952, 7.371, 19.662], [1.163, 1.139, 16.024], [6.205, 5.233, 15.499], [0.208, 9.224, 14.82], [3.756, 8.812, 16.379], [5.989, 4.458, 18.079], [6.345, 9.113, 14.386], [5.903, 8.276, 19.741], [2.288, 6.421, 14.656], [1.136, 6.922, 16.784], [9.216, 5.291, 11.74], [1.631, 0.854, 12.549], [7.831, 5.688, 18.263], [8.148, 7.816, 15.687], [9.727, 3.856, 15.525], [5.972, 1.152, 14.449]]}, "structure_after_r2SCAN": {"cell_angstrom": [10.5, 10.5, 29.0], "elements": "O Si O O O O Si O O O Si O O O Si O O Si O Si O Si O O O Si O Si Si O Si Si O O O O Si O O O O O Si O O O O O Si Si Si Si O O O O O O O O Si O O Si Si Si O O Si O Si O O Hf O Hf Hf Hf Hf O Hf O Hf Hf O O Hf O Hf O Hf O Hf O O Hf O O O Hf O Hf O O O O O O O O O O Hf O O O O O O O O O O O Hf Hf Hf O Hf O O Hf O O O O Hf O Hf O Hf O O O Ga O Ga O O O Ga O Ga O O Ga Pr O O O Ga O Pr O", "tags": "01010000100110100100010101110100001000111101111011010101101111101001001111221122122112121211222211111221222112212122211112221221111212111222212111111111111111111111", "positions_angstrom": [[2.121, 7.28, 5.324], [6.426, 8.503, 10.061], [10.264, 1.556, 8.059], [2.138, 4.478, 15.539], [2.691, 8.242, 7.813], [8.355, 8.876, 6.878], [4.831, 10.38, 6.208], [0.05, 10.174, 6.098], [8.893, 2.539, 14.213], [6.27, 8.581, 8.446], [0.687, 0.964, 6.835], [2.596, 9.113, 11.542], [1.309, 2.283, 10.0], [10.127, 7.461, 5.695], [1.258, 8.242, 11.288], [0.096, 8.623, 8.111], [5.405, 4.219, 6.474], [6.003, 5.51, 10.144], [1.073, 3.748, 7.664], [0.381, 2.865, 8.818], [3.674, 9.359, 5.629], [8.679, 4.095, 10.744], [3.021, 3.514, 5.801], [6.577, 6.971, 10.537], [0.8, 4.905, 5.34], [4.119, 4.078, 12.212], [3.777, 4.782, 13.616], [7.667, 7.827, 14.398], [0.868, 6.426, 5.908], [7.259, 4.514, 10.094], [1.425, 3.586, 6.088], [3.498, 0.993, 8.43], [4.831, 1.484, 5.734], [4.603, 10.494, 7.8], [7.691, 9.288, 10.778], [6.742, 6.724, 6.717], [9.913, 8.779, 6.649], [4.023, 2.496, 8.032], [3.462, 0.647, 10.0], [2.679, 3.498, 11.731], [9.014, 0.368, 12.529], [8.645, 5.114, 16.358], [6.857, 8.356, 6.96], [5.138, 2.834, 12.341], [1.12, 7.151, 12.455], [9.717, 3.751, 9.532], [4.827, 5.135, 11.2], [1.055, 6.288, 7.526], [5.06, 1.497, 13.236], [6.823, 10.602, 15.126], [1.317, 7.613, 8.416], [8.899, 9.388, 11.873], [0.813, 2.128, 5.685], [10.349, 9.05, 11.213], [2.126, 0.716, 7.578], [4.608, 0.219, 12.38], [0.186, 2.678, 12.431], [6.137, 9.443, 5.964], [8.315, 2.733, 11.562], [1.454, 7.35, 9.966], [3.878, 10.038, 11.109], [10.687, 9.888, 17.461], [3.284, 9.136, 14.561], [5.452, 5.758, 7.087], [9.169, 2.028, 12.743], [3.242, 7.932, 6.296], [4.287, 6.706, 6.48], [4.995, 9.034, 10.554], [4.372, 2.923, 6.489], [5.309, 5.519, 8.694], [1.552, 2.345, 11.607], [8.673, 8.046, 12.971], [1.719, 2.459, 19.155], [3.732, 3.315, 15.51], [3.373, 3.81, 21.312], [5.124, 5.224, 21.798], [2.075, 0.176, 14.152], [10.364, 3.435, 19.218], [5.123, 10.471, 21.811], [6.878, 6.336, 21.518], [5.247, 6.377, 18.12], [10.372, 3.806, 21.316], [1.623, 5.221, 21.798], [3.323, 9.052, 19.3], [3.814, 1.679, 14.287], [3.373, 1.084, 21.515], [1.51, 6.165, 18.038], [5.122, 9.097, 23.283], [10.472, 8.41, 16.078], [8.619, 3.848, 23.271], [6.887, 3.592, 19.144], [5.475, 10.536, 16.069], [10.374, 2.555, 22.9], [3.372, 9.058, 21.328], [5.12, 3.852, 23.269], [1.624, 10.47, 21.811], [6.881, 6.425, 14.418], [10.556, 6.079, 14.521], [8.898, 9.909, 19.532], [3.413, 3.701, 19.193], [4.662, 7.413, 16.501], [8.625, 5.222, 21.801], [1.623, 6.656, 23.329], [6.757, 10.179, 18.323], [5.124, 1.413, 23.328], [6.87, 3.812, 21.314], [6.871, 9.059, 21.328], [1.642, 4.93, 19.737], [7.241, 7.208, 18.452], [1.624, 1.412, 23.33], [1.626, 3.85, 23.269], [10.68, 4.704, 17.69], [3.374, 7.803, 22.907], [5.139, 5.042, 19.737], [8.629, 6.656, 23.332], [10.373, 1.079, 21.52], [6.875, 1.084, 21.518], [5.61, 3.78, 15.432], [8.142, 0.305, 15.999], [3.412, 5.281, 17.848], [1.586, 10.304, 19.612], [10.375, 6.334, 21.514], [10.372, 9.055, 21.327], [5.123, 6.657, 23.327], [8.486, 0.811, 17.961], [8.622, 10.469, 21.813], [6.874, 2.56, 22.899], [10.081, 7.34, 18.103], [1.581, 1.018, 17.687], [5.119, 2.561, 19.42], [10.248, 2.011, 17.596], [3.374, 2.56, 22.897], [4.714, 10.51, 19.731], [3.372, 6.336, 21.513], [3.565, 2.362, 17.376], [6.884, 2.12, 17.655], [5.194, 1.011, 18.058], [8.624, 1.41, 23.333], [10.375, 7.802, 22.907], [1.624, 9.097, 23.283], [6.875, 7.805, 22.909], [8.586, 2.361, 19.457], [8.619, 9.096, 23.285], [8.648, 4.937, 19.507], [10.583, 8.965, 19.284], [3.341, 10.09, 17.491], [9.929, 6.412, 12.873], [5.019, 7.949, 19.36], [1.774, 7.748, 19.264], [1.624, 1.371, 15.679], [6.933, 5.006, 15.711], [0.584, 9.409, 14.505], [4.267, 9.112, 16.066], [6.493, 4.914, 17.584], [6.787, 9.198, 14.311], [6.888, 8.729, 19.402], [2.464, 6.619, 14.34], [1.673, 7.356, 16.393], [9.254, 5.295, 11.666], [1.961, 0.96, 12.32], [8.667, 6.099, 17.974], [8.617, 7.946, 15.672], [10.391, 3.79, 15.452], [6.438, 1.21, 14.012]]}, "notes_on_the_results": {"known_limit": "Where our DFT code holds a lanthanide's 4f shell in the core, it uses pslibrary's PAW files with an added f projector. That projector was set by agreement with VASP, so a repeat in VASP isn't wholly independent. "}, "run_times": ["melt and quench of 2 cells with the learned potential PET-MAD, 64 runs (164 atoms): 2,189 to 5,315 s each on 4 vCPUs (AMD EPYC, Intel Xeon).", "r²SCAN relaxation in our DFT code, 127 runs (164 atoms): 112 to 1,288 s each on 16 vCPUs (AMD EPYC, Intel Xeon).", "HSE06 single point in our DFT code, 4 runs (164 atoms): 423 to 804 s each on 16 vCPUs (AMD EPYC, Intel Xeon).", "r²SCAN relaxation in our DFT code (164 atoms): 599 s on 16 vCPUs (AMD EPYC)."]}